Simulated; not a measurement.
{"series": "B on Sc's site in different crystals", "what_changes": "the host, in order of its band gap", "about": "These values are gathered from the members' own records, and the series may have further members that aren't given here. A pair of members is compared in the methods that have both. The methods disagree on it if two put it in opposite orders, each by more than any stated margin, and it's otherwise too close to tell if one is within that margin. Signs are counted likewise. A percentage is null where the mean size is within the margin. Agreement between methods doesn't show that they're right.", "quantities": [{"quantity": "the donor level, at which it stops being positive, in eV below the conduction-band bottom", "methods_and_checks": ["Each member is one guest atom in a supercell at one k-point, corrected for the cell's size, and usually by a larger cell in r²SCAN, which in narrow gaps has four. With VASP its structures were searched for in PBEsol and relaxed in r²SCAN, with rVV10 where that is named. The hybrids HSE06 and DD-RSH-CAM, in our DFT code, start mainly from those and from each other's, and r²SCAN's levels are set against HSE06's band edges, so the three aren't independent. Spin–orbit coupling is left out. Where an element has several sites, members may be on different ones. A value that isn't settled is left out, and the members' own records have further doubts. On 104 measured levels r²SCAN was 14% of the gap off on average, which passed our mark. It missed on 3d metals on a site and in Ge. On 105 measured levels HSE06 was 13% of the gap off on average, which passed our mark. It missed on 3d metals on a site, on interstitials and in Ge. On 98 measured levels DD-RSH-CAM was 16% of the gap off on average, which passed our mark. It missed on 3d metals on a site, on interstitials, in Ge, on single acceptors, on interstitial hydrogen and on 3d metals. The tests of the method as it's run here weren't blind: the calculation, and our rules for which values count, were refined after results on those cases had been seen, though nothing was fitted to them. In earlier blind tests against measurement, all three passed our mark on hydrogen and missed it on single donors, and r²SCAN passed it on 3d metals and missed it on single acceptors. A level in the gap is never negative, so the tally of signs says nothing here."], "members": [{"member": "Sc2O3 (Ia-3)", "note": "It is (+2/0) in HSE06. It rests on a trapped carrier's orbital in r²SCAN.", "r²SCAN": 4.44, "HSE06": 4.54, "DD-RSH-CAM": 5.17}, {"member": "ScAl7N8 (Cm)", "note": "It rests on a trapped carrier's orbital in r²SCAN.", "r²SCAN": 4.27, "HSE06": 4.53, "DD-RSH-CAM": 4.45}], "agreement": {"margin": 0.05, "all methods": {"on_each_member's_sign": {"agree": 2, "disagree": 0}, "on_each_pair's_order": {"agree": 0, "disagree": 0, "too_close_to_tell": 1}}, "HSE06 against r²SCAN": {"on_each_member's_sign": {"agree": 2, "disagree": 0}, "on_each_pair's_order": {"agree": 0, "disagree": 0, "too_close_to_tell": 1}, "mean_difference": 0.18, "mean_absolute_difference_as_percent_of_the_mean_size": 4.1, "mean_absolute_difference_in_changes_between_members_as_percent_of_their_mean_size": 94.1}, "DD-RSH-CAM against r²SCAN": {"on_each_member's_sign": {"agree": 2, "disagree": 0}, "on_each_pair's_order": {"agree": 1, "disagree": 0}, "mean_difference": 0.455, "mean_absolute_difference_as_percent_of_the_mean_size": 10.4, "mean_absolute_difference_in_changes_between_members_as_percent_of_their_mean_size": 323.5}}}, {"quantity": "formation energy from the elements at 0 K, with the Fermi level in mid-gap, in eV", "methods_and_checks": ["The guest comes from its element at 0 K, and any atom that it replaces returns to its own, so no compound limits their chemical potentials. The Fermi level is in the middle of HSE06's gap, and each method has its own lowest charge there. The elements have r²SCAN's structures and magnetic orders in each method, but for weak moments and moves worth under 0.05 eV, and any change that r²SCAN found in a larger supercell is added in each. Unless it's noted otherwise, the r²SCAN and rev-vdW-DF2 values are VASP's, shifted by our DFT code's difference from it on single points in r²SCAN. The HSE06 value comes from the same code and supercells as its levels, with no dispersion forces. The rev-vdW-DF2 value comes from single points in VASP on r²SCAN's structures and spins, at each charge within 0.5 eV of the lowest in r²SCAN. HSE06's and rev-vdW-DF2's formation energies haven't been checked against measurements."], "members": [{"member": "Sc2O3 (Ia-3)", "note": "HSE06's value rests on elemental Sc, and a hybrid is poorly suited to a metal with partly filled d bands.", "r²SCAN": 5.2, "HSE06": 5.14, "rev-vdW-DF2": 4.96}, {"member": "ScAl7N8 (Cm)", "note": "HSE06's value rests on elemental Sc, and a hybrid is poorly suited to a metal with partly filled d bands.", "r²SCAN": 2.13, "HSE06": 2.13, "rev-vdW-DF2": 1.68}], "agreement": {"margin": 0.1, "all methods": {"on_each_member's_sign": {"agree": 2, "disagree": 0}, "on_each_pair's_order": {"agree": 1, "disagree": 0}}, "HSE06 against r²SCAN": {"on_each_member's_sign": {"agree": 2, "disagree": 0}, "on_each_pair's_order": {"agree": 1, "disagree": 0}, "mean_difference": -0.03, "mean_absolute_difference_as_percent_of_the_mean_size": 0.8, "mean_absolute_difference_in_changes_between_members_as_percent_of_their_mean_size": 2.0}, "rev-vdW-DF2 against r²SCAN": {"on_each_member's_sign": {"agree": 2, "disagree": 0}, "on_each_pair's_order": {"agree": 1, "disagree": 0}, "mean_difference": -0.345, "mean_absolute_difference_as_percent_of_the_mean_size": 9.4, "mean_absolute_difference_in_changes_between_members_as_percent_of_their_mean_size": 6.8}}}]}